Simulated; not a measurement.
{"formula": "Rh2AlSi", "space_group": "Cmcm", "property": "Bader charges", "method": {"name": "r²SCAN, with Bader's analysis of the density", "program": "our DFT code", "known_error": "In our tests on over 100 crystals, our DFT code's and VASP's mean charges of an element differed by 0.01 e in the median, and by about 0.3 e at most, in perchlorates, where our DFT code's match a calculation with all the electrons."}, "notes": ["A Bader charge is not an oxidation state: in a salt it's usually smaller, and in an alloy it also counts how the atoms share the space.", "Our own script averages the atoms' charges, and gives any maximum of the density on a bond between two like atoms of a non-metal or metalloid to those atoms.", "Electrons between the atoms, as in an electride, count as an atom's unless the density has a maximum there."], "structure": {"cell": {"a": 2.879, "b": 10.749, "c": 6.948}, "sites": [["Rh", "8f", 0, 0.1306, 0.0357], ["Al", "4c", 0, 0.479, 0.25], ["Si", "4c", 0, 0.7468, 0.25]], "relaxed_in": "r²SCAN", "starting_structure": "a calculated one from the Alexandria database"}, "values": {"mean_charges_e": {"Rh": -1.39, "Al": 1.96, "Si": 0.82}, "mean_basin_volumes_Å3": {"Rh": 18.8, "Al": 5.9, "Si": 10.3}}, "ground_state": {"method": "r²SCAN", "program": "our DFT code", "energy_above_hull_meV_per_atom": 102, "magnetic_order": "none"}, "run_times": {"this_property": ["Our DFT code, r²SCAN single point with Bader charges (8 atoms, 864 k-points): 39 s on 4 vCPUs (Intel Xeon)."]}}